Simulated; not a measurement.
{"formula": "SiS2", "space_group": "I-42d", "property": "point defect", "of": {"defect": "interstitial H"}, "method": {"name": "r²SCAN supercell at one k-point, searched from several starting structures in PBEsol, corrected for its size, and set against HSE06's band edges", "program": "VASP 6.6.1, with our DFT code for the band edges and the permittivity, and pydefect 0.10.1 for the correction", "known_error": "Hydrogen's levels were 0.07 eV from measured ones on average in eight semiconductors, though in wide gaps it came out deep where a shallow state is also seen; formation energies were 0.5 eV off for Schottky and Frenkel pairs, nearly all in halides, and a like calculation of neutral oxygen vacancies was 0.8 eV off."}, "notes": ["Charges from +1 to −1 were calculated, in a supercell of 48 atoms whose images lie 11.1 Å apart. There, at one mean-value k-point, away from Γ, VASP relaxed eleven defect structures with PBEsol, and then, with r²SCAN, the best at each charge that the defect held. A relaxation stops, often at its first step in the second functional, once it is predicted to gain under 4 meV more in the first or 8 meV in the second, and that gain is counted. One that runs out of steps may have up to 50 meV left. The size correction (after Kumagai and Oba) uses a static permittivity of 6.7 to 7.7 by axis.", "The remaining notes are on the crystal's structure and ground state.", "The measured crystal that matches it was made under high pressure, and may be only metastable at normal pressure.", "A real form can lie above another if it is made at high pressure or temperature. DFT can also misrank two forms, as r²SCAN puts rutile above anatase, and hcp Co above bcc.", "The gap in r²SCAN is typically 20 to 30% too narrow, by our tests."], "caution": "Some of these results are doubtful; see the notes after them.", "values": {"host_band_gap_eV": 4.2, "stable_charges": [1, -1], "transition_levels": [{"charges": "+1/-1", "above_valence_band_eV": 2.59, "below_conduction_band_eV": 1.62}], "formation_energy_with_fermi_level_at_valence_band_top_eV": {"+1": -0.43, "0": 2.94, "-1": 4.75}, "formation_energy_with_fermi_level_in_mid_gap_eV": 1.67, "growth_for_these_energies": {"favours_the_defect": "most", "chemical_potentials_from_elements_at_0_K_eV": {"H": -0.71}, "in_equilibrium_with": ["H₂ gas at 1000 K and 1 bar"]}}, "structure": {"cell": {"a": 5.553, "c": 8.7}, "sites": [["Si", "4a", 0, 0, 0], ["S", "8d", 0.2177, 0.25, 0.125]], "relaxed_in": "r²SCAN", "starting_structure": "a measured one from the Crystallography Open Database"}, "ground_state": {"method": "r²SCAN", "program": "our DFT code", "energy_above_hull_meV_per_atom": 22, "magnetic_order": "none"}, "notes_on_the_results": {"notes": ["Aligned by the mean electrostatic potential, HSE06's valence-band top lies 0.46 eV below r²SCAN's, and its conduction-band bottom 0.19 eV above r²SCAN's, whose gap is 3.56 eV with the supercell's settings. Unless it is said below, a deep level stays put while those edges move, so its depth changes by that edge's shift.", "The level (+1/−1) takes more than one electron at once (negative U), and there the charge 0 lies 0.78 eV higher.", "At a charge of +1, it has 1 S at 1.35 Å. At a charge of −1, it has 1 Si at 1.47 Å.", "H₂ is taken as no richer than at 1000 K and 1 bar, and all else is at 0 K. Steam and hydrogen's other gaseous compounds are counted only as solids at 0 K, so in a crystal that hydrogen reduces easily the true formation energy is higher. With the Fermi level less than 0.43 eV above the valence-band top its energy is below zero, so it would form until it had pushed the Fermi level back.", "Only the nearest neighbours are listed, so longer bonds may be left out. HSE06 often makes so wide a gap too narrow, by a few tenths of an eV or, in the widest, by over 2 eV, so levels may lie further from one edge or both than is given, and one just inside the true gap may be missed. The edges' error also passes into the formation energies of charged states, and of those with a shallow or localised carrier.", "The remaining notes are on the crystal's structure and ground state.", "The crystal lies 22 meV per atom above another structure of this formula, one built by analogy with a form of GeS₂, in space group P2_1/c, whose strongest bonds, judged by their lengths, form layers."]}, "run_times": {"this_property": ["Our DFT code, r²SCAN single point (6 atoms, 75 k-points): 5 s on 4 vCPUs (AMD EPYC).", "Our DFT code, HSE06 single point with band energies (6 atoms, 75 k-points, bands at 2 k-points): 17 s on 16 vCPUs (AMD EPYC).", "Our DFT code, r²SCAN single point with band energies (6 atoms, 128 k-points, bands at 4 k-points): 5 s on 4 vCPUs (AMD EPYC).", "Our DFT code, r²SCAN DFPT Γ-point phonons, permittivity and Born charges with their ground state (6 atoms, 75 k-points, further k-points of its own for the field's response): 19 s on 4 vCPUs (AMD EPYC).", "pydefect, finite-size charge corrections, 11 runs: 2 s each on 4 vCPUs (Intel Xeon), summing to 22 s.", "Its runs, timed or not, include those on the perfect crystal, and any on an element, but not those behind its hull of competing phases."]}}